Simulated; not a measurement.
{"formula": "Cu2Ga2Se3S", "space_group": "C2", "property": "point defect", "of": {"defect": "Ni on Cu's site"}, "method": {"name": "HSE06 supercell at one k-point, with the atoms held where r²SCAN left them after a search in PBEsol, and corrected for its size", "program": "VASP 6.6.1, with our DFT code for the band gap and the permittivities, and pydefect 0.10.1 for the correction", "known_error": "Twelve levels of V to Ni in five semiconductors, none an oxide or halide, lay 0.2 eV too near the valence band on average and up to 0.75."}, "notes": ["Charges from +3 to −1 were calculated, in a supercell of 48 atoms whose images lie 10.3 Å apart. There, at one mean-value k-point, away from Γ, VASP relaxed 21 defect structures with PBEsol, and then, with r²SCAN, the best at each charge that the defect held. A relaxation stops, often at its first step in the second functional, once it is predicted to gain under 4 meV more in the first or 8 meV in the second, and that gain is counted. One that runs out of steps may have up to 50 meV left. The size correction (after Kumagai and Oba) uses a static permittivity of 11.0 to 11.8 by axis.", "Where Ni has a partly filled d or f shell, its levels are less sure, since its structures and spins are r²SCAN's, and a hybrid too can misplace such a shell.", "Only the nearest neighbours are listed, so longer bonds may be left out.", "The remaining notes are on the crystal's structure and ground state.", "r²SCAN puts Cu's and Ag's filled d levels too high, so such a compound's gap is typically 0.6 to 1.1 eV too narrow, and can close."], "values": {"host_band_gap_eV": 1.54, "stable_charges": [1, 0], "transition_levels": [{"charges": "+1/0", "above_valence_band_eV": 0.37, "below_conduction_band_eV": 1.17}]}, "structure": {"cell": {"a": 12.236, "b": 5.542, "c": 5.526, "beta": 116.53}, "sites": [["Cu", "4c", 0.1177, 0, 0.8518], ["Ga", "4c", 0.1232, 0.4804, 0.3787], ["Se", "2a", 0, 0.7396, 0], ["Se", "4c", 0.2502, 0.735, 0.7568], ["S", "2b", 0, 0.2409, 0.5]], "relaxed_in": "r²SCAN", "starting_structure": "a calculated one from the Open Quantum Materials Database"}, "ground_state": {"method": "r²SCAN", "program": "our DFT code", "energy_above_hull_meV_per_atom": 4, "magnetic_order": "none"}, "notes_on_the_results": {"notes": ["VASP then ran HSE06 on three of the defect's structures and on the perfect cell, with the atoms held. Those are the states that were stable in r²SCAN or might become so, and the hybrid hasn't tested any other charge. The valence-band top is the perfect cell's highest level, moved by r²SCAN's step from its k-point to the true top, and the gap of 1.5 eV is HSE06's by our DFT code.", "As the Fermi level rises through the gap, the defect's charge goes from +1 to 0. (+1/0) lies 0.37 eV above the valence-band top and 1.17 eV below the conduction-band bottom. No negative state was found to be stable in the gap.", "Counting from the valence-band top, the study from r²SCAN's energies, in the same gap, has (+1/0) at 0.69 eV; (0/−1) at 1.50 eV.", "At a charge of +1, with two unpaired electrons and 81% of the atoms' spin on one Ni, it has 1 S at 2.25 Å and 3 Se at 2.41 Å, where Cu had 1 S at 2.27 Å and 3 Se at 2.42 Å. At a charge of 0, with one unpaired electron and 94% of the atoms' spin on one Ni, it has 1 S at 2.23 Å and 3 Se at 2.39 Å, where Cu had 1 S at 2.27 Å and 3 Se at 2.42 Å."]}, "run_times": {"this_property": ["Our DFT code, r²SCAN single point (8 atoms, 60 k-points): 14 s on 4 vCPUs (AMD EPYC).", "Our DFT code, HSE06 single point (8 atoms, 5×5×5 k-mesh): 1.7 min on 16 vCPUs (AMD EPYC).", "Our DFT code, r²SCAN single point with band energies (8 atoms, 135 k-points, bands at 4 k-points): 16 s on 4 vCPUs (AMD EPYC).", "Our DFT code, r²SCAN DFPT Γ-point phonons, permittivity and Born charges with their ground state (8 atoms, 245 k-points, further k-points of its own for the field's response): 2.4 min on 16 vCPUs (AMD EPYC).", "pydefect, finite-size charge corrections, 24 runs: 1 to 3 s each on 4 vCPUs (AMD EPYC), summing to 52 s.", "Its runs, timed or not, include those on the perfect crystal, and the semilocal search for the defect's structures."]}}